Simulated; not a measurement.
{"formula": "Sc2ZrO", "space_group": "Cmmm", "property": "surface energy and work function", "of": {"face": "(1 1 0)", "termination": "half a plane of Zr, with Sc at 1.45 Å beneath it as cut"}, "method": {"name": "r²SCAN on a slab", "program": "dft", "known_error": "In our r²SCAN tests, work functions were 0.2 eV too low on average and up to 0.7 (37 faces of 16 crystals), and five elements' mean surface energies within 21% of measurement; compounds' are untested."}, "notes": ["The surface stress is rough: in our test on one face of a metal, it went from 0.8 to 1.9 N/m with the mesh and the thickness.", "The cut leaves half of one plane on each side, and a face that ends in a whole plane can have very different values.", "The cut breaks 36.4 Sc–Zr (3.25 to 3.48 Å), 6.1 Sc–Sc (2.92 Å) and 6.1 Zr–O (2.42 Å) bonds per nm², for the two new faces together.", "The slab is bare and stoichiometric. A learned potential (PET-OMat) chose its cut and starting positions, from which r²SCAN relaxed it. A reconstruction may have been missed, and no other thickness was tried."], "values": {"surface_energy_J_per_m2": 1.6, "work_function_eV": 3.52, "tensile_surface_stress_averaged_over_directions_N_per_m": 1.0, "outer_atoms_move_out_from_slab_middle_A": {"Zr": -0.32}}, "structure": {"cell": {"a": 4.842, "b": 9.11, "c": 3.195}, "sites": [["Sc", "4i", 0, 0.1606, 0], ["Zr", "2c", 0.5, 0, 0.5], ["O", "2d", 0, 0, 0.5]], "relaxed_in": "r²SCAN", "starting_structure": "a calculated one, made by putting other elements into a structure from the Materials Project or the Crystallography Open Database and relaxing it with the learned potential PET-OMat", "slab": {"atoms": 32, "thickness_A": 17.1, "surface_cell": {"a": 3.19, "b": 10.32, "gamma": 90.0}}}, "ground_state": {"method": "r²SCAN", "program": "dft", "energy_above_hull_meV_per_atom": 40, "magnetic_order": "none"}, "notes_on_the_results": {"notes": ["Another cut of this face gives 1.69 J/m², as the mean of its two sides.", "The remaining notes are on the crystal's structure and ground state.", "Another structure of this formula, one from Alexandria in space group P6_3/mmc, lies 6 meV per atom below the crystal."]}, "run_times": {"this_property": ["The learned potential PET-OMat, first guess at the structure, which DFT may not use (4 atoms): 9 s on 4 vCPUs (Intel Xeon).", "The learned potential PET-OMat, screening and relaxations of candidate slabs, 3 runs (at most 112 atoms): from 32 s (1 face) to 96 s (13 faces) on 16 vCPUs, summing to 2.7 min.", "r²SCAN relaxation in a fixed cell, 4 runs (cell with vacuum): from 11 s (12 atoms, 96 k-points, 5 steps) to 35 s (32 atoms, 48 k-points, 6 steps) on 16 vCPUs (AMD EPYC), summing to 94 s.", "r²SCAN single point, 6 runs: from 15 s (4 atoms, 2,992 k-points) to 1.9 min (28 atoms, 102 k-points, cell with vacuum) on 4 vCPUs, summing to 6.2 min.", "r²SCAN single point, 2 runs (cell with vacuum): 11 s (12 atoms, 204 k-points) and 63 s (16 atoms, 187 k-points) on 16 vCPUs.", "Together these used 1.9 vCPU-hours.", "These runs were for 4 cuts of its faces together."]}}